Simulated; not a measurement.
{"material": "amorphous Hf₆₂Si₃₈ oxynitride with 27% N", "family": "amorphous high-κ oxides", "design": {"base": "Hf", "second": "Si", "second_percent": 38, "third": null, "third_percent": 0, "fourth": null, "fourth_percent": 0, "nitrogen": 27}, "nominal_atomic_percent": {"Hf": 22.45, "N": 17.22, "O": 46.57, "Si": 13.76}, "method": "One cell of this glass, which learned potentials quenched from the melt and DFT then relaxed. One cell's values scatter about the glass's. Springs kept the hot anions from pairing. So fast a quench leaves more disorder than a real glass has, and the composition may really crystallise or unmix. VASP then calculated the cells in r²SCAN+rVV10 at one k-point, without spin. A cell counts as relaxed if no force is over 0.15 eV/Å. A learned potential proposes how the ions follow a strain or a field, and directions in which it slides are pinned. That can leave one cell's modulus a fifth too high. The moduli are Voigt's averages, an upper bound. Neighbours are counted within 1.32 times the cation's usual distance to its three nearest anions, and their means are over the cations. The mean bond length averages each kind of bond's median. The formation energy is from the elements' crystals and molecules, whose runs had their own cutoff and k-meshes, with no correction. The electrons' responses are plain r²SCAN's. The spectrum is of independent electrons on a finer mesh, with the empty bands raised by HSE06's shift. Tauc's line is fitted where α is 30,000 to 200,000 per cm, and no gap is given where it ends well below the cells' lowest transitions. The index is at 633 nm, from ε∞ in a finite field, with that spectrum's dispersion.", "check_against_measurements": {"summary": "Against measurements on dense films and bulk glasses of oxides and oxynitrides, this method's mean error, and its root-mean-square error in a change, were: density 1% low and 5% (45 cases); Young's modulus 18% low and 21% (29 cases); index 1% high and 3% (34 cases); dielectric constant κ 3% low and 37% (76 cases); Tauc gap 13% low and 23% (31 cases, and 1 with no value). Over amorphous materials of all sorts, they were 1% high and 2% for 50 bond lengths, and 1% high and 13% for 53 coordination numbers. No formation energy or thermal conductivity was compared.", "properties": {"density": {"bar": "met", "least_change_taken_as_resolved": "12%"}, "Young's modulus": {"bar": "missed, with an error in a change of 21% (23% among films), against a bar of 11% and 64% for predicting no change", "least_change_taken_as_resolved": "26%"}, "refractive index": {"bar": "missed, with an error in a change of 4.1% among films, against a bar of 3.5% and 19% for predicting no change", "least_change_taken_as_resolved": "7%"}, "dielectric constant κ": {"bar": "missed, with an error in a change of 37% (45% among films), against a bar of 15% and 90% for predicting no change", "least_change_taken_as_resolved": "57%"}, "Tauc gap": {"bar": "missed, with an error in a change of 23%, against a bar of 9% and 39% for predicting no change", "least_change_taken_as_resolved": "26%"}, "mean bond length": {"bar": "missed, with an error in a change of 2.7% among films, against a bar of 2% and 22% for predicting no change", "least_change_taken_as_resolved": "4%"}, "mean coordination number": {"bar": "missed, with an error in a change of 13% (15% among films), against a bar of 10% and 69% for predicting no change", "least_change_taken_as_resolved": "17%"}}}, "atoms_in_the_cell": {"Hf": 22, "N": 16, "O": 46, "Si": 13}, "density_g_per_cm3": 7.079, "youngs_modulus_gpa": 140.942, "mean_coordination": 5.229, "mean_bond_length_angstrom": 1.999, "formation_energy_ev_per_atom": -2.867, "bulk_modulus_gpa": 102.104, "shear_modulus_gpa": 55.492, "failures": [], "structure_from_the_learned_potential": {"cubic_cell_side_angstrom": 10.765, "positions_angstrom": {"Hf": [[9.957, 9.688, 0.413], [2.022, 8.331, 2.502], [5.323, 3.512, 7.918], [0.36, 2.111, 3.748], [9.851, 3.206, 10.463], [2.491, 2.264, 7.028], [10.028, 5.003, 3.198], [7.887, 0.524, 9.157], [7.323, 5.335, 1.793], [3.942, 9.33, 7.779], [6.033, 8.612, 4.922], [2.199, 4.737, 1.471], [8.191, 5.408, 5.723], [7.565, 2.696, 3.873], [10.331, 2.943, 7.254], [9.384, 8.013, 4.161], [0.847, 0.084, 8.586], [4.965, 6.269, 10.317], [7.81, 5.214, 8.988], [2.469, 5.313, 8.19], [4.411, 10.584, 0.275], [2.143, 7.68, 10.109]], "N": [[9.912, 4.488, 8.824], [9.312, 0.824, 4.532], [7.364, 1.03, 2.604], [2.758, 6.451, 2.619], [6.439, 1.65, 5.354], [6.6, 3.273, 1.469], [2.968, 5.674, 10.488], [9.217, 6.925, 10.08], [5.202, 5.453, 1.957], [1.735, 1.074, 2.52], [7.969, 10.758, 7.101], [7.847, 4.823, 3.721], [0.493, 8.085, 0.74], [9.097, 6.685, 2.183], [0.966, 6.686, 8.768], [5.408, 3.263, 3.733]], "O": [[6.277, 0.864, 10.764], [7.087, 4.457, 7.262], [9.733, 9.144, 5.747], [2.866, 9.649, 3.712], [6.793, 7.071, 9.006], [9.53, 3.014, 2.802], [8.387, 4.496, 0.159], [5.035, 9.954, 9.204], [9.203, 3.573, 5.722], [0.424, 8.171, 3.554], [3.971, 7.523, 9.023], [6.158, 1.558, 8.062], [3.603, 3.326, 1.616], [4.438, 0.337, 2.203], [3.237, 8.913, 0.753], [9.909, 6.161, 4.867], [2.984, 1.082, 10.689], [0.984, 2.879, 0.572], [10.512, 0.626, 6.954], [1.046, 2.262, 5.583], [4.468, 5.797, 4.682], [1.29, 4.085, 7.205], [9.429, 9.975, 2.284], [9.755, 10.255, 9.215], [7.382, 7.25, 5.272], [3.645, 1.232, 4.55], [3.437, 3.362, 8.555], [2.483, 6.466, 6.504], [2.754, 0.313, 7.364], [4.272, 2.906, 6.229], [5.872, 4.607, 9.63], [6.716, 7.07, 0.639], [1.072, 4.021, 3.261], [7.885, 9.33, 10.481], [0.148, 5.294, 1.029], [9.019, 2.177, 8.745], [9.001, 6.374, 7.507], [5.111, 7.865, 3.355], [4.651, 7.866, 6.311], [0.623, 0.324, 0.091], [5.422, 10.17, 6.373], [8.624, 1.559, 0.287], [1.043, 2.029, 8.592], [2.103, 9.282, 8.867], [4.52, 5.374, 7.339], [7.656, 9.451, 3.974]], "Si": [[5.085, 3.691, 2.171], [3.189, 0.39, 3.226], [9.346, 10.683, 6.05], [4.384, 6.403, 3.145], [1.674, 1.4, 0.834], [10.182, 6.214, 8.655], [8.424, 10.762, 3.316], [4.918, 2.215, 4.867], [4.021, 6.357, 6.125], [6.491, 0.652, 6.67], [10.13, 6.752, 0.836], [7.156, 1.709, 1.11], [7.664, 7.748, 10.219]]}}, "structure_relaxed_by_dft": {"cubic_cell_side_angstrom": 10.72, "positions_angstrom": {"Hf": [[9.907, 9.702, 0.446], [2.032, 8.294, 2.52], [5.295, 3.484, 7.908], [0.368, 2.096, 3.722], [9.845, 3.165, 10.386], [2.471, 2.268, 6.976], [10.018, 5.002, 3.198], [7.845, 0.511, 9.132], [7.299, 5.295, 1.763], [3.915, 9.29, 7.751], [5.957, 8.588, 4.889], [2.213, 4.705, 1.45], [8.119, 5.416, 5.695], [7.591, 2.691, 3.912], [10.259, 2.923, 7.187], [9.318, 7.993, 4.11], [0.847, 0.096, 8.564], [4.955, 6.252, 10.267], [7.787, 5.17, 8.949], [2.43, 5.281, 8.139], [4.441, 10.516, 0.289], [2.14, 7.653, 10.08]], "N": [[9.88, 4.471, 8.753], [9.246, 0.848, 4.535], [7.339, 1.036, 2.607], [2.739, 6.408, 2.603], [6.408, 1.678, 5.372], [6.562, 3.259, 1.382], [2.963, 5.654, 10.42], [9.176, 6.879, 10.029], [5.166, 5.415, 1.911], [1.748, 1.042, 2.504], [7.918, 10.69, 7.086], [7.828, 4.812, 3.682], [0.493, 8.093, 0.745], [9.051, 6.668, 2.167], [0.965, 6.668, 8.736], [5.415, 3.255, 3.697]], "O": [[6.282, 0.843, 0.002], [7.048, 4.423, 7.224], [9.713, 9.121, 5.687], [2.877, 9.603, 3.756], [6.757, 7.044, 8.959], [9.504, 3.009, 2.791], [8.395, 4.443, 0.154], [5.045, 9.907, 9.163], [9.1, 3.524, 5.647], [0.432, 8.051, 3.538], [3.957, 7.51, 8.973], [6.108, 1.538, 8.052], [3.583, 3.262, 1.6], [4.45, 0.33, 2.215], [3.267, 8.859, 0.771], [9.843, 6.144, 4.858], [3.008, 1.052, 10.627], [1.024, 2.883, 0.572], [10.444, 0.635, 6.952], [0.994, 2.22, 5.565], [4.469, 5.768, 4.655], [1.265, 4.066, 7.119], [9.39, 9.86, 2.358], [9.71, 10.217, 9.192], [7.31, 7.22, 5.223], [3.613, 1.266, 4.548], [3.4, 3.353, 8.52], [2.446, 6.42, 6.441], [2.728, 0.328, 7.348], [4.242, 2.947, 6.199], [5.855, 4.585, 9.593], [6.68, 7.052, 0.638], [1.086, 3.983, 3.253], [7.856, 9.294, 10.477], [0.187, 5.303, 1.05], [8.936, 2.193, 8.711], [8.939, 6.359, 7.462], [5.08, 7.836, 3.295], [4.603, 7.838, 6.277], [0.626, 0.356, 0.099], [5.367, 10.136, 6.334], [8.643, 1.509, 0.313], [1.002, 2.053, 8.572], [2.089, 9.241, 8.831], [4.501, 5.361, 7.324], [7.575, 9.431, 3.993]], "Si": [[5.071, 3.648, 2.131], [3.192, 0.382, 3.236], [9.292, 10.641, 6.038], [4.366, 6.363, 3.11], [1.714, 1.404, 0.827], [10.14, 6.2, 8.591], [8.37, 10.716, 3.33], [4.902, 2.244, 4.847], [3.994, 6.321, 6.095], [6.445, 0.643, 6.654], [10.097, 6.746, 0.831], [7.152, 1.703, 1.11], [7.634, 7.719, 10.172]]}}, "run_times": ["melt and quench on the learned potential PET-MAD-S 1.6 (with VASP's single points, to correct its pressure), 6 runs (97 to 105 atoms): 3,167 to 5,282 s each on 4 vCPUs (AMD EPYC, Intel Xeon).", "r²SCAN+rVV10 relaxation in VASP, 6 runs (97 to 105 atoms): 215 to 922 s each on 16 vCPUs (AMD EPYC).", "r²SCAN response to a field in VASP, 4 runs (97 to 105 atoms): 958 to 2,479 s each on 16 vCPUs (AMD EPYC, Intel Xeon).", "r²SCAN+rVV10 force constants in VASP, 4 runs (97 to 105 atoms): 517 to 1,013 s each on 16 vCPUs (AMD EPYC, Intel Xeon).", "r²SCAN+rVV10 elastic constants in VASP, with no result: 1,484 s on 16 vCPUs (AMD EPYC).", "HSE06 levels in VASP, 4 runs (97 to 105 atoms): 152 to 248 s each on 16 vCPUs (AMD EPYC, Intel Xeon).", "r²SCAN optical spectrum in VASP, 4 runs (97 to 105 atoms): 465 to 785 s each on 16 vCPUs (AMD EPYC).", "r²SCAN+rVV10 elastic constants in VASP, 5 runs (97 to 105 atoms): 934 to 1,368 s each on 16 vCPUs (AMD EPYC, Intel Xeon)."]}